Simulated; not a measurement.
{"formula": "GaAl2N3", "space_group": "Cm", "property": "point defect", "of": {"defect": "Si on Al's site", "site": ["Al", "2a", 0.6655, 0, 0.3325]}, "method": {"name": "r²SCAN supercell at one k-point, searched from several starting structures in PBEsol, corrected for its size, and set against HSE06's band edges", "program": "VASP 6.6.1, with our DFT code for the band edges and the permittivity, and pydefect 0.10.1 for the correction", "known_error": "Twenty donors' levels were 0.15 eV from measured ones on average, but the seven deeper than 0.1 eV were 0.4 off and the worst 1.4; formation energies were 0.5 eV off for Schottky and Frenkel pairs, nearly all in halides, and a like calculation of neutral oxygen vacancies was 0.8 eV off."}, "notes": ["The remaining notes are on the crystal's structure and ground state.", "The gap in r²SCAN is typically 20 to 30% too narrow, by our tests."], "caution": "Some of these results are doubtful; see the notes after them.", "values": {"host_band_gap_eV": 4.68, "stable_charges": [1, 0], "transition_levels": [{"charges": "+1/0", "above_valence_band_eV": 4.63, "below_conduction_band_eV": 0.05, "kind": "shallow donor"}], "formation_energy_with_fermi_level_at_valence_band_top_eV": {"+1": -2.58, "0": 2.05}, "formation_energy_with_fermi_level_in_mid_gap_eV": -0.24, "growth_for_these_energies": {"favours_the_defect": "most", "chemical_potentials_from_elements_at_0_K_eV": {"Si": -1.25, "Al": -1.96}, "in_equilibrium_with": ["the phases into which the crystal would decompose, in its place", "elemental Ga", "solid GaN from the Materials Project", "solid Si₃N₄ from the Materials Project"]}}, "structure": {"cell": {"a": 11.475, "b": 3.131, "c": 7.414, "beta": 104.81}, "sites": [["Ga", "2a", 0, 0, 0], ["Ga", "2a", 0.3325, 0, 0.6641], ["Al", "2a", 0.0556, 0, 0.6086], ["Al", "2a", 0.3866, 0, 0.2773], ["Al", "2a", 0.6655, 0, 0.3325], ["Al", "2a", 0.7208, 0, 0.945], ["N", "2a", 0.1281, 0, 0.8691], ["N", "2a", 0.1785, 0, 0.4785], ["N", "2a", 0.4621, 0, 0.5367], ["N", "2a", 0.5144, 0, 0.1574], ["N", "2a", 0.7913, 0, 0.2067], ["N", "2a", 0.8451, 0, 0.8202]], "relaxed_in": "r²SCAN", "starting_structure": "a calculated one from the Materials Project"}, "ground_state": {"method": "r²SCAN", "program": "our DFT code", "energy_above_hull_meV_per_atom": 6, "magnetic_order": "none"}, "notes_on_the_results": {"notes": ["Charges from +1 to −1 were calculated, in a supercell of 96 atoms whose images lie 9.7 Å apart. There, at one mean-value k-point, away from Γ, VASP relaxed eleven defect structures with PBEsol, and then, with r²SCAN, the best at each charge that the defect held. A relaxation stops, often at its first step in the second functional, once it is predicted to gain under 4 meV more in the first or 8 meV in the second, and that gain is counted. One that runs out of steps may have up to 50 meV left. The size correction (after Kumagai and Oba) uses a static permittivity of 8.3 to 9.5 by axis. Of three sites it is on the one that is lowest at a charge of +1, by 0.07 and 0.15 eV in PBEsol. Its other charges were started only there, and on another site its levels may differ. Of the four sites that Al has, only three were calculated.", "Aligned by the mean electrostatic potential, HSE06's valence-band top lies 0.63 eV below r²SCAN's, and its conduction-band bottom 0.16 eV above r²SCAN's, whose gap is 3.89 eV with the supercell's settings. Unless it is said below, a deep level stays put while those edges move, so its depth changes by that edge's shift.", "The level (+1/0) is shallow: no deeper state of its electron was found by a search that began in PBEsol, and a hydrogen-like model with a calculated band mass of 0.28 free-electron masses binds it by roughly 0.05 eV.", "At a charge of +1, it has 4 N at 1.78 Å, where Al had 4 N at 1.88 to 1.91 Å.", "These energies put the crystal 6 meV per atom above its competing phases of other formulas, which is within the functional's error, so it is taken as level with them, which narrows the chemical potentials' range or fixes them.", "With the Fermi level at the valence-band top, the formation energy is 7.96 eV at a charge of −1. By these runs that charge is never stable, and in a larger cell the defect may not keep it.", "N₂ is taken as no richer than at 1000 K and 1 bar, and all else is at 0 K. With the Fermi level less than 2.58 eV above the valence-band top its energy is below zero, so it would form until it had pushed the Fermi level back.", "Only the nearest neighbours are listed, so longer bonds may be left out. HSE06 often makes so wide a gap too narrow, by a few tenths of an eV or, in the widest, by over 2 eV, so levels may lie further from one edge or both than is given, and one just inside the true gap may be missed. The edges' error also passes into the formation energies of charged states, and of those with a shallow or localised carrier."]}, "run_times": {"this_property": ["Our DFT code, r²SCAN single point (12 atoms, 81 k-points): 15 s on 4 vCPUs (AMD EPYC 7R13).", "Our DFT code, HSE06 single point (12 atoms, 48 k-points): 28 s on 16 vCPUs (AMD EPYC).", "Our DFT code, r²SCAN single point with band energies (12 atoms, 162 k-points, bands at 4 k-points): 13 s on 4 vCPUs (AMD EPYC).", "Our DFT code, r²SCAN DFPT Γ-point phonons, permittivity and Born charges with their ground state (12 atoms, 81 k-points, further k-points of its own for the field's response): 54 s on 4 vCPUs (Intel Xeon 6975P-C).", "pydefect, finite-size charge corrections, 13 runs: 2 to 4 s each on 4 vCPUs (AMD EPYC), summing to 34 s.", "Its runs, timed or not, include those on the perfect crystal, and any on an element, but not those behind its hull of competing phases."]}}